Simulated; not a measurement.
{"formula": "TiMnAl2", "space_group": "P4/mmm", "property": "plasma frequency and Fermi velocity", "method": {"name": "r²SCAN", "program": "The DFT code and BoltzTraP2 26.3.1", "known_error": "In our tests on 28 metals, its plasma frequencies missed the measured ones by 13% in the median and were mostly too high, most of all in the magnets Fe and FeSn, at 1.7 and 2.6 times the measured."}, "notes": ["BoltzTraP2 interpolated the bands from 294 irreducible k-points. The sums over the Fermi surface are at 300 K, without spin–orbit coupling. The plasma frequency is Drude's, unscreened. All electrons are taken to have one mean free path λ, which isn't calculated. Correlations that make electrons heavier are left out.", "These are the figures of the magnetic order that is given, and can change much with that order.", "The remaining notes are on the crystal's structure and ground state.", "r²SCAN can give a metal moments that are too large, or that the real one lacks, and can choose the wrong order."], "values": {"plasma_frequency_eV": 4.85, "rms_fermi_velocity_1e5_m_per_s": 4.88, "resistivity_times_mean_free_path_1e-16_ohm_m2": 10.7, "lowest_plasma_frequency_eV": 4.68, "highest_plasma_frequency_eV": 4.93, "resistivity_times_mean_free_path_along_best_axis_1e-16_ohm_m2": 10.5, "resistivity_times_mean_free_path_along_worst_axis_1e-16_ohm_m2": 10.9, "spin_polarisation_of_current_percent": 7}, "structure": {"cell": {"a": 3.928, "c": 3.939}, "sites": [["Ti", "1a", 0, 0, 0], ["Mn", "1c", 0.5, 0.5, 0], ["Al", "2e", 0, 0.5, 0.5]], "relaxed_in": "r²SCAN", "starting_structure": "a calculated one from the Alexandria database"}, "ground_state": {"method": "r²SCAN", "program": "dft", "energy_above_hull_meV_per_atom": 8, "magnetic_order": "ferromagnetic"}, "notes_on_the_results": {"notes": ["The plasma frequency is 4.93 eV in the ab plane and 4.68 along c, with a root mean square of 4.85.", "The resistivity times λ is 10.5 × 10⁻¹⁶ Ω m² in the ab plane and 10.9 along c, with a harmonic mean of 10.7.", "The mean plasma frequency is 3.55 eV for the majority spin and 3.31 eV for the minority spin, which add in squares. In these sums the two spins have 0.21 and 0.37 states per eV and atom, with root-mean-square velocities of 5.95 and 4.16 × 10⁵ m/s. With one relaxation time, the current's spin polarisation is 7%, in favour of the majority spin."]}, "run_times": {"this_property": ["r²SCAN single point with band energies, 3 runs (4 atoms, 3,528 k-points, spin-polarised): from 5 s (bands at 320 k-points) to 16 s (bands at 294 k-points) on 16 vCPUs, summing to 30 s.", "BoltzTraP2, band interpolation and Boltzmann transport, 2 runs (4 atoms, 10 bands): 8 s (128 irreducible k-points) and 10 s (294 irreducible k-points) on 4 vCPUs (AMD EPYC).", "Together these used 9.2 vCPU-minutes."]}}